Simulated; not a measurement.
{"formula": "Ag4In3Sn", "space_group": "Pmm2", "property": "plasma frequency and Fermi velocity", "method": {"name": "r²SCAN", "program": "The DFT code and BoltzTraP2 26.3.1", "known_error": "In our tests on 28 metals, its plasma frequencies missed the measured ones by 13% in the median and were mostly too high, most of all in the magnets Fe and FeSn, at 1.7 and 2.6 times the measured."}, "notes": ["BoltzTraP2 interpolated the bands from 1400 irreducible k-points. The sums over the Fermi surface are at 300 K, without spin–orbit coupling. The plasma frequency is Drude's, unscreened. All electrons are taken to have one mean free path λ, which isn't calculated. Correlations that make electrons heavier are left out.", "The remaining notes are on the crystal's structure and ground state.", "r²SCAN puts grey tin, the reference for Sn, about 0.1 eV per atom too far below white tin, the metal (against the real difference in Mehl et al., arXiv:2010.07168). So a metal's formation energy can be about 0.1 eV too high for each Sn atom, as our fit to measured intermetallics also finds, with a wide scatter. That changes its energy above the hull only where elemental Sn is a competing phase."], "values": {"plasma_frequency_eV": 6.38, "rms_fermi_velocity_1e5_m_per_s": 10.7, "resistivity_times_mean_free_path_1e-16_ohm_m2": 13.3, "lowest_plasma_frequency_eV": 5.33, "highest_plasma_frequency_eV": 6.98, "resistivity_times_mean_free_path_along_best_axis_1e-16_ohm_m2": 11.4, "resistivity_times_mean_free_path_along_worst_axis_1e-16_ohm_m2": 19.0}, "structure": {"cell": {"a": 3.546, "b": 4.53, "c": 10.615}, "sites": [["Ag", "1a", 0, 0, 0], ["Ag", "1b", 0, 0.5, 0.1635], ["Ag", "1c", 0.5, 0, 0.5009], ["Ag", "1d", 0.5, 0.5, 0.6611], ["In", "1a", 0, 0, 0.7301], ["In", "1b", 0, 0.5, 0.4299], ["In", "1c", 0.5, 0, 0.2345], ["Sn", "1d", 0.5, 0.5, 0.9299]], "relaxed_in": "r²SCAN", "starting_structure": "a guess, made by putting other elements into another crystal's structure, and relaxing or resizing it with learned potentials"}, "ground_state": {"method": "r²SCAN", "program": "dft", "energy_above_hull_meV_per_atom": 68, "magnetic_order": "none"}, "notes_on_the_results": {"notes": ["The plasma frequency is 6.98 eV along a, 6.71 along b and 5.33 along c, with a root mean square of 6.38. On their own k-mesh, these sums have 0.29 states per eV and atom at the Fermi level.", "The resistivity times λ is 11.4 × 10⁻¹⁶ Ω m² along a, 11.8 along b and 19.0 along c, with a harmonic mean of 13.3."]}, "run_times": {"this_property": ["r²SCAN single point with band energies (8 atoms, 252 k-points, bands at 90 k-points): 27 s on 4 vCPUs (AMD EPYC).", "r²SCAN single point with band energies, 7 runs (8 atoms, 252 k-points): from 15 s (bands at 216 k-points) to 33 s (bands at 320 k-points) on 16 vCPUs, summing to 2.9 min.", "BoltzTraP2, band interpolation and Boltzmann transport, 4 runs (8 atoms, 6 bands): from 10 s (90 irreducible k-points) to 19 s (1,400 irreducible k-points) on 4 vCPUs (AMD EPYC), summing to 60 s.", "Together these used 52 vCPU-minutes."]}}